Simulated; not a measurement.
{"material": "amorphous Ho₀.₈Ta₀.₂O₁.₇ on Si", "family": "amorphous insulators on silicon, germanium and other cubic channels", "design": {"channel": "Si", "host": "Ho", "guest": "Ta", "share": 0.2, "nitrogen": 0}, "what": "one periodic stack of amorphous Ho₀.₈Ta₀.₂O₁.₇ and Si(001), with two interfaces", "formula": "Ho32Ta8O84Si88", "method": "A stack is periodic, with two abrupt interfaces on Si(001), and has no native oxide, interlayer, hydrogen or fixed charge. The insulator has just enough extra anions to take the electrons of the faces' cut bonds. The insulator was melted and quenched between the faces by the learned potential PET-MAD, with every mass set to 25 u, under restraints that keep the channel whole, its back bonds free of anions, the anions apart and the film unpolarised. Then r²SCAN relaxed it for up to about eight steps at one k-point, with the channel's inner planes held, and lined up the two sides by the potentials at their atoms. The insulator's edges are medians over 6 cells of the glass alone, which PET-MAD quenched and r²SCAN relaxed. They are from PBE0 with 1/ε∞ of exact exchange, in one snapshot of PET-MAD's zero-point and 300 K vibrations. The channel's edges are HSE06's at r²SCAN's lattice, with the valence edge raised as spin–orbit coupling raises r²SCAN's. The code is our DFT code, but for the channel's lattice and spin–orbit shift and the glass's ε∞, which are VASP's.", "check_against_measurements": {"summary": "This method failed its check, against internal photoemission from one group on 12 channels and photoemission from seven groups on silicon. Between channels, a change in the insulator's conduction edge over the channel's valence edge was 0.68 eV off (root mean square), where 0.5 was allowed and predicting no change gives 0.70. A change of insulator was 0.69 eV off for electrons, against 0.64, and 0.87 for holes, against 0.92. Without silica, both were about twice as far off as predicting no change. Against internal photoemission, the conduction edges of insulators other than silica lay 0.5 eV too low on silicon, on average, and 0.5 eV too high on germanium. Barriers for holes were 0.7 eV too high on average, and Al₂O₃'s and HfO₂'s on silicon 0.9 to 2.3 eV too high. Nine of the alloy channels weren't compared, SiGe among them. The channel's gap, which the barrier for electrons subtracts, is unchecked, as are the density, the permittivity and the bonds.", "properties": {}}, "known_limit": "Where our DFT code holds a lanthanide's 4f shell in the core, it uses pslibrary's PAW files with an added f projector. That projector was set by agreement with VASP, so a repeat in VASP isn't wholly independent.", "caveats": ["The potential feels no long-range field, and it sets where the ions near the interface end up, and so the interface's dipole. Melting eight pairs again in r²SCAN moved their mean barriers by up to 0.7 eV, and the standard errors leave that out.", "A stack has a gap if r²SCAN gives it over 0.3 eV at its one k-point. The others are averaged in, and the mean is unsound if they are the majority.", "The learned potential treated Ho as Y. DFT has Ho with its 4f shell in the core, so the edges leave out any 4f levels.", "By our own rule, a cell is partly crystallised if its cations' strongest Bragg peak is over half a perfect crystal's. Glassy ones have 0.15 to 0.4 of it, and some lie between.", "The hybrid's gaps of these glasses can miss those of real films by about 2 eV either way. Silica's is 9.9 eV against a measured 8.9 (Afanas'ev and Stesmans, 2000)."], "this_stack": {"electron_barrier_ev": 1.719, "hole_barrier_ev": 3.026, "r2scan_gap_at_one_k_point_ev": 1.289}, "mean_of_all_stacks": {"electron_barrier_ev": 1.633, "hole_barrier_ev": 3.113, "percent_with_a_gap": 90.0}, "partly_crystallised": false, "strongest_bragg_peak_of_the_cations": 0.32, "mean_atom_of_the_channel_faces": {"bonds_to_insulator_anions": 2.0, "bonds_to_insulator_cations": 0.0, "bonds_along_the_face": 0.0, "share_with_under_four_bonds": 0.0}, "largest_force_left_ev_angstrom": 0.152, "quench_ps": 13.8, "structure_from_learned_potential": {"lattice_angstrom": [[10.88, 0.0, 0.0], [0.0, 10.88, 0.0], [0.0, 0.0, 30.769]], "sites_fractional": [["Si", 0.9773, 0.9744, 0.4443], ["Si", 0.2675, 0.2664, 0.4426], ["Si", 0.017, 0.5182, 0.4456], ["Si", 0.2245, 0.7319, 0.4463], ["Si", 0.5278, 0.0183, 0.4394], ["Si", 0.7281, 0.2352, 0.4411], ["Si", 0.4832, 0.4717, 0.4428], ["Si", 0.7697, 0.7564, 0.4384], ["Si", 0.1267, 0.378, 0.4001], ["Si", 0.375, 0.1228, 0.3989], ["Si", 0.1239, 0.8731, 0.3997], ["Si", 0.3723, 0.6237, 0.4026], ["Si", 0.6215, 0.3721, 0.3959], ["Si", 0.8769, 0.1252, 0.4007], ["Si", 0.6274, 0.8704, 0.397], ["Si", 0.8795, 0.6173, 0.3966], ["Si", 0.0014, 0.2507, 0.3557], ["Si", 0.2484, 0.9987, 0.355], ["Si", 0.0009, 0.7498, 0.3535], ["Si", 0.2508, 0.502, 0.3547], ["Si", 0.4969, 0.2468, 0.3527], ["Si", 0.7526, 0.0009, 0.354], ["Si", 0.4964, 0.7462, 0.3554], ["Si", 0.7487, 0.4982, 0.3534], ["Si", 0.125, 0.125, 0.3094], ["Si", 0.375, 0.375, 0.3094], ["Si", 0.125, 0.625, 0.3094], ["Si", 0.375, 0.875, 0.3094], ["Si", 0.625, 0.125, 0.3094], ["Si", 0.875, 0.375, 0.3094], ["Si", 0.625, 0.625, 0.3094], ["Si", 0.875, 0.875, 0.3094], ["Si", 0.0, 0.0, 0.2652], ["Si", 0.25, 0.25, 0.2652], ["Si", 0.0, 0.5, 0.2652], ["Si", 0.25, 0.75, 0.2652], ["Si", 0.5, 0.0, 0.2652], ["Si", 0.75, 0.25, 0.2652], ["Si", 0.5, 0.5, 0.2652], ["Si", 0.75, 0.75, 0.2652], ["Si", 0.125, 0.375, 0.221], ["Si", 0.375, 0.125, 0.221], ["Si", 0.125, 0.875, 0.221], ["Si", 0.375, 0.625, 0.221], ["Si", 0.625, 0.375, 0.221], ["Si", 0.875, 0.125, 0.221], ["Si", 0.625, 0.875, 0.221], ["Si", 0.875, 0.625, 0.221], ["Si", 0.0, 0.25, 0.1768], ["Si", 0.25, 0.0, 0.1768], ["Si", 0.0, 0.75, 0.1768], ["Si", 0.25, 0.5, 0.1768], ["Si", 0.5, 0.25, 0.1768], ["Si", 0.75, 0.0, 0.1768], ["Si", 0.5, 0.75, 0.1768], ["Si", 0.75, 0.5, 0.1768], ["Si", 0.125, 0.125, 0.1326], ["Si", 0.375, 0.375, 0.1326], ["Si", 0.125, 0.625, 0.1326], ["Si", 0.375, 0.875, 0.1326], ["Si", 0.625, 0.125, 0.1326], ["Si", 0.875, 0.375, 0.1326], ["Si", 0.625, 0.625, 0.1326], ["Si", 0.875, 0.875, 0.1326], ["Si", 0.9994, 0.0055, 0.0872], ["Si", 0.2509, 0.2477, 0.0869], ["Si", 0.9993, 0.5048, 0.0883], ["Si", 0.2491, 0.7504, 0.0877], ["Si", 0.505, 0.9992, 0.0865], ["Si", 0.7467, 0.2522, 0.087], ["Si", 0.5008, 0.5037, 0.0872], ["Si", 0.7459, 0.752, 0.0873], ["Si", 0.1254, 0.3809, 0.0444], ["Si", 0.3821, 0.1242, 0.0418], ["Si", 0.131, 0.8833, 0.0441], ["Si", 0.3775, 0.6301, 0.0421], ["Si", 0.6308, 0.3864, 0.0415], ["Si", 0.8679, 0.1264, 0.0415], ["Si", 0.6273, 0.8746, 0.039], ["Si", 0.8773, 0.6346, 0.0438], ["Si", 0.9767, 0.2778, 0.003], ["Si", 0.2806, 0.9761, 0.9971], ["Si", 0.9871, 0.7786, 0.0014], ["Si", 0.2695, 0.4865, 0.9995], ["Si", 0.486, 0.2773, 0.0003], ["Si", 0.7719, 0.9791, 0.993], ["Si", 0.4857, 0.7644, 0.9937], ["Si", 0.7761, 0.498, 0.9961], ["Ho", 0.4006, 0.4106, 0.9101], ["Ho", 0.9594, 0.2536, 0.6345], ["O", 0.4571, 0.9291, 0.6827], ["O", 0.7676, 0.2984, 0.4871], ["O", 0.2295, 0.0376, 0.9541], ["O", 0.9276, 0.7135, 0.6587], ["O", 0.5519, 0.7456, 0.8562], ["O", 0.5625, 0.4995, 0.8834], ["O", 0.3786, 0.8668, 0.9819], ["O", 0.2372, 0.1105, 0.6483], ["Ho", 0.7353, 0.5574, 0.7171], ["Ho", 0.2427, 0.2534, 0.8206], ["O", 0.3173, 0.4362, 0.7767], ["O", 0.88, 0.3891, 0.9833], ["O", 0.1902, 0.5821, 0.7036], ["O", 0.8768, 0.4243, 0.5781], ["O", 0.4181, 0.9584, 0.8875], ["O", 0.2436, 0.5236, 0.9489], ["O", 0.6967, 0.9949, 0.5408], ["Ho", 0.4288, 0.3799, 0.5386], ["O", 0.2805, 0.252, 0.5689], ["Ho", 0.157, 0.6669, 0.907], ["O", 0.3283, 0.992, 0.5608], ["O", 0.2954, 0.5379, 0.8622], ["O", 0.2574, 0.4988, 0.5364], ["O", 0.5688, 0.266, 0.7916], ["Ho", 0.6575, 0.435, 0.8188], ["O", 0.8079, 0.4228, 0.7655], ["O", 0.6664, 0.8763, 0.7535], ["Ta", 0.8291, 0.9587, 0.8869], ["Ho", 0.9602, 0.3902, 0.9092], ["O", 0.117, 0.871, 0.6637], ["O", 0.0488, 0.5908, 0.5857], ["O", 0.9594, 0.0515, 0.6563], ["O", 0.7669, 0.8945, 0.6391], ["O", 0.8977, 0.1237, 0.8867], ["Ho", 0.9481, 0.2138, 0.8236], ["O", 0.071, 0.3639, 0.7901], ["O", 0.3804, 0.7092, 0.7872], ["O", 0.7529, 0.7986, 0.9024], ["Ho", 0.649, 0.0596, 0.7868], ["O", 0.2424, 0.7936, 0.8534], ["O", 0.3806, 0.3623, 0.4595], ["O", 0.1239, 0.082, 0.8306], ["O", 0.9623, 0.4765, 0.4926], ["Ta", 0.9525, 0.8886, 0.637], ["O", 0.0116, 0.9997, 0.4947], ["O", 0.1039, 0.2866, 0.8752], ["Ho", 0.6115, 0.3745, 0.6311], ["O", 0.6282, 0.135, 0.718], ["O", 0.7615, 0.602, 0.8513], ["O", 0.1435, 0.3515, 0.6298], ["Ho", 0.0733, 0.8927, 0.8227], ["O", 0.549, 0.5024, 0.4888], ["O", 0.8864, 0.8822, 0.9842], ["O", 0.539, 0.7016, 0.9492], ["O", 0.7252, 0.02, 0.9447], ["Ta", 0.4138, 0.8454, 0.8438], ["Ho", 0.7411, 0.7537, 0.8026], ["Ho", 0.7533, 0.5038, 0.5179], ["O", 0.4832, 0.9573, 0.4858], ["O", 0.2559, 0.1976, 0.7467], ["Ho", 0.6144, 0.0477, 0.6573], ["O", 0.8845, 0.6662, 0.7589], ["O", 0.7458, 0.211, 0.6255], ["O", 0.6768, 0.0346, 0.8584], ["Ho", 0.8346, 0.8532, 0.5308], ["O", 0.3318, 0.3697, 0.6846], ["O", 0.7147, 0.5607, 0.6388], ["Ta", 0.5012, 0.0038, 0.5452], ["O", 0.628, 0.1253, 0.453], ["O", 0.5304, 0.2507, 0.9509], ["O", 0.0034, 0.2058, 0.565], ["O", 0.3765, 0.3801, 0.9874], ["O", 0.0035, 0.912, 0.8943], ["O", 0.8453, 0.3688, 0.8514], ["Ho", 0.0962, 0.1, 0.9085], ["Ho", 0.3449, 0.5697, 0.6585], ["O", 0.7459, 0.5523, 0.9475], ["Ho", 0.9498, 0.5207, 0.8111], ["Ho", 0.741, 0.2038, 0.5514], ["Ho", 0.1533, 0.3791, 0.7233], ["O", 0.8667, 0.8686, 0.4545], ["O", 0.5286, 0.9097, 0.5978], ["Ho", 0.7977, 0.2626, 0.7245], ["O", 0.2003, 0.2128, 0.4852], ["O", 0.0557, 0.7099, 0.963], ["Ho", 0.5351, 0.1096, 0.9007], ["O", 0.8297, 0.1388, 0.7755], ["O", 0.4192, 0.4269, 0.6094], ["Ta", 0.6588, 0.6488, 0.9019], ["O", 0.6362, 0.3838, 0.5592], ["O", 0.022, 0.5571, 0.8782], ["O", 0.312, 0.7213, 0.6109], ["O", 0.4761, 0.2025, 0.645], ["Ho", 0.1212, 0.0659, 0.7108], ["O", 0.1161, 0.6283, 0.456], ["O", 0.7924, 0.6822, 0.5732], ["Ho", 0.4692, 0.2709, 0.7295], ["Ho", 0.2106, 0.6798, 0.5528], ["Ta", 0.8945, 0.5639, 0.6176], ["Ho", 0.4982, 0.7957, 0.7357], ["Ho", 0.3215, 0.916, 0.6321], ["O", 0.0315, 0.2364, 0.957], ["Ho", 0.0567, 0.7224, 0.7214], ["O", 0.6225, 0.6097, 0.7707], ["O", 0.8636, 0.9043, 0.8273], ["O", 0.0881, 0.9029, 0.7521], ["Ta", 0.277, 0.5831, 0.8043], ["O", 0.5173, 0.668, 0.678], ["O", 0.9119, 0.4526, 0.6652], ["Ho", 0.1495, 0.0918, 0.5376], ["O", 0.0072, 0.2392, 0.7058], ["O", 0.7433, 0.7013, 0.487], ["O", 0.5262, 0.1703, 0.5471], ["O", 0.3931, 0.2471, 0.8714], ["Ho", 0.0877, 0.3989, 0.5534], ["O", 0.4548, 0.9427, 0.7963], ["O", 0.2598, 0.7813, 0.4937], ["O", 0.118, 0.6407, 0.7912], ["Ho", 0.6398, 0.7433, 0.6242], ["O", 0.9902, 0.8892, 0.5781], ["O", 0.6285, 0.3851, 0.7021], ["Ta", 0.3058, 0.2668, 0.6307]]}, "structure_after_r2scan": {"lattice_angstrom": [[10.88, 0.0, 0.0], [0.0, 10.88, 0.0], [0.0, 0.0, 30.769]], "sites_fractional": [["Si", 0.9771, 0.974, 0.4458], ["Si", 0.2627, 0.2722, 0.4439], ["Si", 0.0108, 0.5194, 0.444], ["Si", 0.221, 0.7278, 0.4487], ["Si", 0.5241, 0.02, 0.4398], ["Si", 0.7242, 0.2342, 0.4423], ["Si", 0.4806, 0.4727, 0.4441], ["Si", 0.7699, 0.7591, 0.4397], ["Si", 0.1234, 0.3789, 0.3998], ["Si", 0.3702, 0.1246, 0.4004], ["Si", 0.1226, 0.8713, 0.4014], ["Si", 0.3703, 0.6242, 0.404], ["Si", 0.6197, 0.3728, 0.3971], ["Si", 0.8747, 0.1242, 0.4022], ["Si", 0.6266, 0.8722, 0.3981], ["Si", 0.8758, 0.6211, 0.3963], ["Si", 0.9995, 0.2489, 0.3558], ["Si", 0.2469, 0.9976, 0.3555], ["Si", 0.0015, 0.7504, 0.3535], ["Si", 0.2505, 0.5022, 0.3549], ["Si", 0.4955, 0.2465, 0.3534], ["Si", 0.7521, 0.001, 0.3544], ["Si", 0.496, 0.7462, 0.3559], ["Si", 0.7471, 0.4977, 0.3535], ["Si", 0.125, 0.125, 0.3094], ["Si", 0.375, 0.375, 0.3094], ["Si", 0.125, 0.625, 0.3094], ["Si", 0.375, 0.875, 0.3094], ["Si", 0.625, 0.125, 0.3094], ["Si", 0.875, 0.375, 0.3094], ["Si", 0.625, 0.625, 0.3094], ["Si", 0.875, 0.875, 0.3094], ["Si", 0.0, 0.0, 0.2652], ["Si", 0.25, 0.25, 0.2652], ["Si", 0.0, 0.5, 0.2652], ["Si", 0.25, 0.75, 0.2652], ["Si", 0.5, 0.0, 0.2652], ["Si", 0.75, 0.25, 0.2652], ["Si", 0.5, 0.5, 0.2652], ["Si", 0.75, 0.75, 0.2652], ["Si", 0.125, 0.375, 0.221], ["Si", 0.375, 0.125, 0.221], ["Si", 0.125, 0.875, 0.221], ["Si", 0.375, 0.625, 0.221], ["Si", 0.625, 0.375, 0.221], ["Si", 0.875, 0.125, 0.221], ["Si", 0.625, 0.875, 0.221], ["Si", 0.875, 0.625, 0.221], ["Si", 0.0, 0.25, 0.1768], ["Si", 0.25, 0.0, 0.1768], ["Si", 0.0, 0.75, 0.1768], ["Si", 0.25, 0.5, 0.1768], ["Si", 0.5, 0.25, 0.1768], ["Si", 0.75, 0.0, 0.1768], ["Si", 0.5, 0.75, 0.1768], ["Si", 0.75, 0.5, 0.1768], ["Si", 0.125, 0.125, 0.1326], ["Si", 0.375, 0.375, 0.1326], ["Si", 0.125, 0.625, 0.1326], ["Si", 0.375, 0.875, 0.1326], ["Si", 0.625, 0.125, 0.1326], ["Si", 0.875, 0.375, 0.1326], ["Si", 0.625, 0.625, 0.1326], ["Si", 0.875, 0.875, 0.1326], ["Si", 0.0012, 0.0031, 0.0875], ["Si", 0.2514, 0.2473, 0.0869], ["Si", 0.0008, 0.5018, 0.0882], ["Si", 0.2504, 0.7492, 0.088], ["Si", 0.505, 0.9986, 0.0866], ["Si", 0.7472, 0.2509, 0.0869], ["Si", 0.5017, 0.5014, 0.0869], ["Si", 0.748, 0.7494, 0.0873], ["Si", 0.1257, 0.3778, 0.0433], ["Si", 0.3805, 0.123, 0.0418], ["Si", 0.1328, 0.8805, 0.0443], ["Si", 0.3764, 0.6274, 0.0422], ["Si", 0.6295, 0.3817, 0.0404], ["Si", 0.8693, 0.1235, 0.0421], ["Si", 0.6274, 0.8718, 0.0396], ["Si", 0.8783, 0.6289, 0.0438], ["Si", 0.9768, 0.2729, 0.0027], ["Si", 0.2794, 0.9757, 0.9973], ["Si", 0.9924, 0.7708, 0.0024], ["Si", 0.2701, 0.4837, 0.9988], ["Si", 0.4842, 0.2722, 0.9989], ["Si", 0.7771, 0.9719, 0.995], ["Si", 0.4843, 0.7627, 0.9949], ["Si", 0.7756, 0.4929, 0.9962], ["Ho", 0.3897, 0.4072, 0.9083], ["Ho", 0.9518, 0.2467, 0.6343], ["O", 0.4647, 0.9067, 0.6807], ["O", 0.7606, 0.297, 0.4892], ["O", 0.226, 0.0369, 0.9542], ["O", 0.9207, 0.6997, 0.6591], ["O", 0.5339, 0.7331, 0.8589], ["O", 0.5555, 0.4891, 0.8841], ["O", 0.3802, 0.8679, 0.9829], ["O", 0.2394, 0.0947, 0.6512], ["Ho", 0.7215, 0.5493, 0.7176], ["Ho", 0.2296, 0.2465, 0.8191], ["O", 0.3091, 0.4159, 0.7767], ["O", 0.8796, 0.3841, 0.9828], ["O", 0.1894, 0.5735, 0.7105], ["O", 0.8632, 0.4183, 0.5759], ["O", 0.4066, 0.9524, 0.8865], ["O", 0.2428, 0.5203, 0.9478], ["O", 0.6848, 0.9892, 0.5425], ["Ho", 0.414, 0.3761, 0.5407], ["O", 0.2783, 0.2457, 0.5733], ["Ho", 0.1457, 0.6516, 0.905], ["O", 0.3199, 0.9851, 0.5627], ["O", 0.283, 0.5293, 0.8587], ["O", 0.2456, 0.4922, 0.5395], ["O", 0.5626, 0.2542, 0.7931], ["Ho", 0.6516, 0.425, 0.8197], ["O", 0.7957, 0.417, 0.7655], ["O", 0.6604, 0.868, 0.7556], ["Ta", 0.8184, 0.9583, 0.8876], ["Ho", 0.9461, 0.3709, 0.9078], ["O", 0.1062, 0.8608, 0.6644], ["O", 0.0349, 0.5813, 0.5843], ["O", 0.951, 0.0431, 0.6541], ["O", 0.7562, 0.8802, 0.6427], ["O", 0.8912, 0.1237, 0.8858], ["Ho", 0.9423, 0.2036, 0.8227], ["O", 0.0617, 0.3575, 0.7897], ["O", 0.3652, 0.6967, 0.7869], ["O", 0.7435, 0.792, 0.8995], ["Ho", 0.6447, 0.0495, 0.7872], ["O", 0.2283, 0.7903, 0.8549], ["O", 0.3778, 0.3647, 0.4608], ["O", 0.1133, 0.0738, 0.83], ["O", 0.951, 0.4743, 0.4904], ["Ta", 0.9419, 0.8769, 0.6377], ["O", 0.0243, 0.0097, 0.4938], ["O", 0.0951, 0.2776, 0.8739], ["Ho", 0.6021, 0.3661, 0.6323], ["O", 0.6232, 0.124, 0.719], ["O", 0.7516, 0.5925, 0.8502], ["O", 0.1416, 0.3313, 0.6431], ["Ho", 0.0617, 0.8863, 0.8227], ["O", 0.5422, 0.5024, 0.4912], ["O", 0.8895, 0.8736, 0.9873], ["O", 0.5372, 0.6974, 0.9505], ["O", 0.7366, 0.0097, 0.9457], ["Ta", 0.4, 0.835, 0.8442], ["Ho", 0.7407, 0.7458, 0.8026], ["Ho", 0.7392, 0.4991, 0.518], ["O", 0.4732, 0.9565, 0.4853], ["O", 0.2375, 0.185, 0.7458], ["Ho", 0.6106, 0.0397, 0.658], ["O", 0.874, 0.6568, 0.7586], ["O", 0.7356, 0.2035, 0.6249], ["O", 0.6666, 0.0335, 0.8594], ["Ho", 0.8158, 0.8402, 0.5336], ["O", 0.3353, 0.3636, 0.6881], ["O", 0.703, 0.5522, 0.6405], ["Ta", 0.4923, 0.9955, 0.5451], ["O", 0.6231, 0.1259, 0.4562], ["O", 0.5224, 0.2382, 0.9492], ["O", 0.0126, 0.2108, 0.5672], ["O", 0.3775, 0.3783, 0.9858], ["O", 0.9917, 0.9117, 0.8944], ["O", 0.8341, 0.3576, 0.8494], ["Ho", 0.091, 0.0927, 0.9078], ["Ho", 0.3403, 0.5596, 0.6622], ["O", 0.7411, 0.547, 0.9476], ["Ho", 0.9392, 0.5104, 0.8112], ["Ho", 0.7179, 0.2004, 0.5512], ["Ho", 0.1475, 0.3605, 0.7212], ["O", 0.867, 0.8684, 0.4598], ["O", 0.5186, 0.897, 0.5971], ["Ho", 0.7895, 0.255, 0.7252], ["O", 0.1963, 0.2341, 0.4894], ["O", 0.059, 0.7071, 0.9622], ["Ho", 0.5135, 0.111, 0.8957], ["O", 0.8194, 0.1332, 0.7762], ["O", 0.4113, 0.4197, 0.6122], ["Ta", 0.6506, 0.642, 0.902], ["O", 0.6212, 0.3786, 0.5605], ["O", 0.0087, 0.539, 0.8791], ["O", 0.3065, 0.7093, 0.6136], ["O", 0.4731, 0.1939, 0.6492], ["Ho", 0.1086, 0.054, 0.7094], ["O", 0.1105, 0.6255, 0.4583], ["O", 0.7734, 0.6718, 0.5745], ["Ho", 0.4676, 0.261, 0.7303], ["Ho", 0.2011, 0.6722, 0.5557], ["Ta", 0.8798, 0.5552, 0.6169], ["Ho", 0.4953, 0.7817, 0.7389], ["Ho", 0.3208, 0.9053, 0.632], ["O", 0.027, 0.2272, 0.9563], ["Ho", 0.0469, 0.7128, 0.7225], ["O", 0.6126, 0.6104, 0.7703], ["O", 0.8546, 0.902, 0.8266], ["O", 0.0749, 0.8933, 0.7521], ["Ta", 0.2613, 0.5677, 0.8002], ["O", 0.5117, 0.6517, 0.6815], ["O", 0.9008, 0.4392, 0.6628], ["Ho", 0.1531, 0.0984, 0.5378], ["O", 0.9906, 0.2254, 0.7068], ["O", 0.7378, 0.6972, 0.4872], ["O", 0.5136, 0.1628, 0.549], ["O", 0.3779, 0.2435, 0.8699], ["Ho", 0.0644, 0.3998, 0.5457], ["O", 0.446, 0.9287, 0.7962], ["O", 0.2561, 0.7704, 0.4973], ["O", 0.1016, 0.6359, 0.7936], ["Ho", 0.6213, 0.7365, 0.6276], ["O", 0.9716, 0.8717, 0.5787], ["O", 0.6206, 0.375, 0.7035], ["Ta", 0.3016, 0.256, 0.6343]]}, "definitions": "The barrier for holes is the channel's valence edge less the insulator's, and that for electrons is the insulator's conduction edge less the channel's. By our own rule, the glass's valence edge passes over one filled level for every 20 anions, which in oxides usually puts it 0.2 to 0.7 eV under the highest, and with nitrogen can put it further. Its conduction edge passes over up to as many empty levels that are spread over fewer than ten atoms.", "run_times": ["r²SCAN and HSE06 on the channel's crystal in our DFT code (8 atoms): 26 s on 16 vCPUs (Intel Xeon).", "melt, quench and vibrations of the glass with PET-MAD, 6 runs (97 atoms): 1,754 to 2,064 s each on 4 vCPUs (AMD EPYC).", "r²SCAN relaxation of the glass in our DFT code, 6 runs (97 atoms): 87 to 272 s each on 16 vCPUs (AMD EPYC).", "levels of the glass in our DFT code, once with HSE06 and twice with dielectric-dependent PBE0, 6 runs (97 atoms): 202 to 281 s each on 16 vCPUs (AMD EPYC).", "melt and quench of the insulator on the channel with PET-MAD, 10 runs (212 atoms): 941 to 1,271 s each on 16 vCPUs (AMD EPYC).", "r²SCAN relaxation of the stack in our DFT code, 10 runs (212 atoms): 132 to 377 s each on 16 vCPUs (AMD EPYC, Intel Xeon)."]}